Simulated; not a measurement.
{"formula": "BaCaAuSi3", "space_group": "Fmmm", "property": "orbital make-up of the electronic states", "method": {"name": "r²SCAN, with Löwdin's projections of the states", "program": "our DFT code", "known_error": "In our tests on 61 crystals, our DFT code and VASP agreed within 0.05 eV on a centre and 1 point on a share nine times in ten, but another choice of orbitals often changes a share by 10 to 60% of itself, and typically moves a centre by 0.1 eV, or by 0.3 for an early metal's d and 0.7 for a metal's p."}, "notes": ["Our DFT code projects the states on free atoms' orbitals, made orthogonal by Löwdin's method, and our own script averages over energy, so counts and shares are approximate.", "A shell's centre is the mean energy of the middle 80% of its filled states, over all its element's atoms, and its marks are the means around their 10% and 90% points. Its count includes its share of the bonds, so a formally empty shell has one too.", "Energies are from the Fermi level, and states are counted down to −12 eV, or −17 for Ba 5p and Si 3p. A shell may have gaps between its marks, so its centre is a mean and needn't be a level. Weight in a distant band can pull a mark far out, and the centre too.", "Densities of states are of both spins, and are converged to about 5%, except beside narrow peaks and in dips. Those at the Fermi level are averaged over about 0.1 eV, so beside a steep edge they take in its tail.", "The rest of the states lies in shells that aren't named, such as most elements' outer s, or in no orbital, as between the atoms. Most metals' empty p shells aren't projected on, so their neighbours' counts and shares take in part of that weight.", "The empty d shells of Ba and Ca are projected on for the shares, and not for the counts.", "The d shells of Ba and Ca are wide enough to take in part of the neighbours' states, so their weight at the Fermi level can be too high.", "These states are calculated without spin–orbit coupling, which would split Au 5d and Ba 5p."], "values": {"filled_shells": {"Ba 5p": {"electrons_per_atom": 6.0, "centre_eV": -13.6, "lower_mark_eV": -13.8, "upper_mark_eV": -12.3}, "Au 5d": {"electrons_per_atom": 9.7, "centre_eV": -5.39, "lower_mark_eV": -6.5, "upper_mark_eV": -4.1}, "Si 3p": {"electrons_per_atom": 3.4, "centre_eV": -3.21, "lower_mark_eV": -7.6, "upper_mark_eV": -0.8}}, "states_at_the_fermi_level_per_eV_per_atom": 0.18, "mean_states_per_eV_per_atom_in_ranges_from_the_fermi_level": {"−1.5 to 0 eV": 0.34, "−0.3 to 0 eV": 0.13, "0 to 0.3 eV": 0.26, "0 to 1.5 eV": 0.35}, "shares_at_the_fermi_level_percent": {"Si 3p": 38, "Ba 5d": 31, "Ca 3d": 15, "Au 5d": 2, "the rest": 15}, "states_at_the_fermi_level_per_eV_per_atom_of_its_element": {"Ba 5d": 0.33, "Ca 3d": 0.16, "Au 5d": 0.022, "Si 3p": 0.14}}, "structure": {"cell": {"a": 8.377, "b": 9.414, "c": 14.588}, "sites": [["Ba", "8f", 0.25, 0.25, 0.25], ["Ca", "8h", 0, 0.2451, 0], ["Au", "8i", 0, 0, 0.3395], ["Si", "8i", 0, 0, 0.1607], ["Si", "16n", 0.2449, 0, 0.0794]], "relaxed_in": "r²SCAN", "starting_structure": "a calculated one from the Open Quantum Materials Database"}, "ground_state": {"method": "r²SCAN", "program": "our DFT code", "energy_above_hull_meV_per_atom": 47, "magnetic_order": "none"}, "notes_on_the_results": {"notes": ["Within 1.5 eV of the Fermi level the density of states, per eV and atom and averaged over about 0.1 eV, is highest (0.67) at −0.85 eV. It stays above half of that from −1.08 to −0.38 eV. Within 1.5 eV of the Fermi level it is lowest (0.12) at −0.15 eV."]}, "run_times": {"this_property": ["Our DFT code, r²SCAN single point with density of states, 2 runs (12 atoms, 6×6×6 k-mesh, 12×12×12 k-mesh for the density of states): 32 to 36 s each on 16 vCPUs (AMD EPYC).", "Of these, the runs added for the analysis of the shells (methods run: r²SCAN) used 8.5 vCPU-minutes.", "Of these, the runs added for the analysis of the Fermi level (methods run: r²SCAN) used 9.6 vCPU-minutes.", "A calculation may also rest on runs that weren't added for it."]}}